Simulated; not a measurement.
{"formula": "Mg2ZnSb2", "space_group": "P3m1", "property": "dielectric response", "method": {"name": "r²SCAN perturbation theory, at 0 K", "program": "dft", "known_error": "In our tests against measurements, in r²SCAN, electronic permittivities of main-group and closed-shell compounds were typically 4% too high (65 crystals), and static ones from 20 to 40 were 16% off (20, mostly measured at room temperature)."}, "notes": ["The indices and the reflectance, at normal incidence, hold well below the gap and above the vibrations, and the polarisability is by Clausius and Mossotti's relation. A single permittivity is a mean over directions, and the single index and the reflectance follow from the mean electronic permittivity. The principal indices are listed lowest first, and the birefringence is their spread.", "Tensors have x along a and y in the plane of a and b, and a Born tensor is that of the atom at its site's listed position, with a row for each direction of the field. An element's sites are numbered in the structure's order.", "The listed frequencies are harmonic, at Γ and transverse, with each degenerate set given once. Stability away from Γ wasn't calculated.", "The static permittivity is for a cell that keeps its shape, so it leaves out any part from a piezoelectric strain.", "The remaining notes are on the crystal's structure and ground state.", "With spin–orbit coupling a gap in r²SCAN is usually too narrow, so it needn't be nearer the real one than the gap without."], "caution": "Some of these results are doubtful; see the notes after them.", "structure": {"cell": {"a": 4.437, "c": 7.246}, "sites": [["Mg", "1a", 0, 0, 0], ["Mg", "1b", "1/3", "2/3", 0.3668], ["Zn", "1c", "2/3", "1/3", 0.7526], ["Sb", "1a", 0, 0, 0.6124], ["Sb", "1c", "2/3", "1/3", 0.1493]], "relaxed_in": "r²SCAN", "starting_structure": "a calculated one from the Materials Project"}, "values": {"static_permittivity": 33.8, "electronic_permittivity": 14.5, "ionic_permittivity": 19.3, "refractive_index": 3.81, "principal_refractive_indices": [3.769, 3.769, 3.896], "birefringence": 0.127, "reflectance_below_the_gap": 0.341, "electronic_polarisability_Å3_per_formula_unit": 24.1, "static_permittivity_tensor": [[34.2, 0, 0], [0, 34.2, 0], [0, 0, 33.1]], "electronic_permittivity_tensor": [[14.2, 0, 0], [0, 14.2, 0], [0, 0, 15.2]], "born_charges_e": [{"site": "Mg1", "mean": 1.65, "tensor": [[1.71, 0, 0], [0, 1.71, 0], [0, 0, 1.53]]}, {"site": "Mg2", "mean": 3.35, "tensor": [[3.21, 0, 0], [0, 3.21, 0], [0, 0, 3.63]]}, {"site": "Zn", "mean": 2.11, "tensor": [[2.23, 0, 0], [0, 2.23, 0], [0, 0, 1.87]]}, {"site": "Sb1", "mean": -3.82, "tensor": [[-4.02, 0, 0], [0, -4.02, 0], [0, 0, -3.43]]}, {"site": "Sb2", "mean": -3.28, "tensor": [[-3.12, 0, 0], [0, -3.12, 0], [0, 0, -3.6]]}], "infrared_active_frequencies_cm-1": [62, 113, 126, 131, 140, 173, 242, 275], "permittivity_that_each_adds": [3.32, 3.33, 0.24, 8.3, 0.89, 2.37, 0.83, 0.02], "other_optical_frequencies_cm-1": [], "highest_polar_longitudinal_frequency_cm-1": 276}, "ground_state": {"method": "r²SCAN", "program": "dft", "energy_above_hull_meV_per_atom": 19, "magnetic_order": "none"}, "notes_on_the_results": {"notes": ["The k-mesh may be coarse for the vibrations. It wasn't refined further, since a small error in their forces would change the static permittivity by under 4%.", "The least direct gap is only 1.08 eV in r²SCAN, whose gaps are usually too narrow, so the electronic permittivity and the figures that grow with it may be too large. In our tests r²SCAN's ε∞ was 7% above measurement in GaAs, but 29% in Cu₂O, whose band edge has d states.", "Of the 19.3 that the ions add to the mean permittivity, 8.30 comes from the vibration at 131 cm⁻¹ (kinetic energy 46% Zn, 29% Mg and 25% Sb), 3.33 from that at 113 cm⁻¹ (68% Zn and 23% Sb) and 3.32 from that at 62 cm⁻¹ (81% Sb and 12% Mg). The polar vibrations' mean frequency, weighted by what each adds and taken over inverse squares, is 104 cm⁻¹.", "The lowest optical vibration's kinetic energy is 81% Sb and 12% Mg, and the highest one's 93% Mg.", "Spin–orbit coupling closes the gap in r²SCAN, so these values, which leave it out, may be far off.", "With so narrow a gap the electronic permittivity can be far off.", "The remaining notes are on the crystal's structure and ground state.", "Learned potentials relaxed some other structures of this formula and put them higher, and DFT didn't calculate them, so one may still be lower.", "In r²SCAN, a gap as narrow as this crystal's is often half the real one, or less."]}, "run_times": {"this_property": ["r²SCAN DFPT Γ-point phonons, permittivity and Born charges with their ground state (5 atoms, 240 k-points, 735-point k-mesh for the density and further k-points of its own for the field's response): 59 s on 16 vCPUs (AMD EPYC)."]}}